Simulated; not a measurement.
{"formula": "Ti4CuAu", "space_group": "P4/mmm", "property": "plasma frequency and Fermi velocity", "method": {"name": "r²SCAN", "program": "The DFT code and BoltzTraP2 26.3.1", "known_error": "In our tests on 28 metals, its plasma frequencies missed the measured ones by 13% in the median and were mostly too high, most of all in the magnets Fe and FeSn, at 1.7 and 2.6 times the measured."}, "notes": ["BoltzTraP2 interpolated the bands from 510 irreducible k-points. The sums over the Fermi surface are at 300 K, without spin–orbit coupling. The plasma frequency is Drude's, unscreened. All electrons are taken to have one mean free path λ, which isn't calculated. Correlations that make electrons heavier are left out."], "structure": {"cell": {"a": 2.967, "c": 10.966}, "sites": [["Ti", "2g", 0, 0, 0.3235], ["Ti", "2h", 0.5, 0.5, 0.1534], ["Cu", "1a", 0, 0, 0], ["Au", "1d", 0.5, 0.5, 0.5]], "relaxed_in": "r²SCAN", "starting_structure": "a calculated one from the Open Quantum Materials Database"}, "values": {"plasma_frequency_eV": 3.12, "rms_fermi_velocity_1e5_m_per_s": 3.64, "resistivity_times_mean_free_path_1e-16_ohm_m2": 20.0, "lowest_plasma_frequency_eV": 2.34, "highest_plasma_frequency_eV": 3.44, "resistivity_times_mean_free_path_along_best_axis_1e-16_ohm_m2": 16.3, "resistivity_times_mean_free_path_along_worst_axis_1e-16_ohm_m2": 36.7}, "ground_state": {"method": "r²SCAN", "program": "dft", "energy_above_hull_meV_per_atom": 64, "magnetic_order": "none"}, "notes_on_the_results": {"notes": ["The plasma frequency is 3.44 eV in the ab plane and 2.34 along c, with a root mean square of 3.12. On their own k-mesh, these sums have 0.45 states per eV and atom at the Fermi level.", "The resistivity times λ is 16.3 × 10⁻¹⁶ Ω m² in the ab plane and 36.7 along c, with a harmonic mean of 20.0."]}, "run_times": {"this_property": ["r²SCAN single point with band energies, 4 runs (6 atoms, 484 k-points): from 10 s (bands at 84 k-points) to 19 s (bands at 320 k-points) on 4 vCPUs (AMD EPYC), summing to 60 s.", "r²SCAN single point with band energies (6 atoms, 484 k-points, bands at 510 k-points): 8 s on 16 vCPUs (AMD EPYC).", "BoltzTraP2, band interpolation and Boltzmann transport, 3 runs (6 atoms, 5 bands): from 7 s (84 irreducible k-points) to 8 s (510 irreducible k-points) on 4 vCPUs (Intel Xeon), summing to 23 s.", "Together these used 7.7 vCPU-minutes."]}}